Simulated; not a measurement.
{"formula": "NbC", "space_group": "Fm-3m", "property": "the optical frequencies, with the atoms that move in each", "method": {"name": "lattice dynamics at Γ, starting from the crystal as relaxed in rev-vdW-DF2", "program": "VASP 6.6.1", "run_in": "rev-vdW-DF2", "as_run": ["VASP calculated the vibrations at Γ from displacements in rev-vdW-DF2, for the relaxed crystal."], "in_general": "The harmonic frequencies at the zone centre of the primitive cell are calculated in the ground state's own method and magnetic order, for a metal or an insulator. They leave out the longitudinal shift, anharmonicity and the rest of the zone, so they can't show that a crystal is stable. Against 15 or more crystals' measurements, r²SCAN's and HSE06's highest frequency was typically 2 or 3% off, more if soft. Our DFT code gives the force constants, or VASP the forces on displaced atoms, from which our own scripts take them. The scripts impose the crystal's symmetry and the acoustic sum rule, and find the modes."}, "notes": ["VASP calculated the vibrations at Γ from displacements in rev-vdW-DF2, for the relaxed crystal."], "values": {"lowest_optical_vibration_at_Γ_in_cm⁻¹": 529, "highest_vibration_at_Γ_without_the_longitudinal_shift_in_cm⁻¹": 529}, "structure": {"cell": {"a": 4.474}, "sites": [["Nb", "4a", 0, 0, 0], ["C", "4b", 0.5, 0.5, 0.5]], "relaxed_in": "rev-vdW-DF2", "starting_structure": "a measured one from the Crystallography Open Database"}, "notes_on_the_results": {"notes": ["Optical vibrations at Γ in cm⁻¹: 529 (×3). Its kinetic energy is 89% C and 11% Nb.", "Each element's frequency in cm⁻¹, if one of its atoms moved in every primitive cell, all in step, with the other atoms held, as a root mean square over sites and directions: Nb 179 and C 498. That leaves out the forces between an atom and its own copies, the nearest 3.2 Å away, so an atom that moved alone could be far faster. The root mean square of all the frequencies at Γ, with the three acoustic ones as zero, is 374 cm⁻¹."]}, "run_times": {"this_calculation": ["VASP, rev-vdW-DF2 forces in one displaced cell for Γ phonons, 2 runs (2 atoms, 21×21×21 k-mesh): 88 to 92 s each on 16 vCPUs (Intel Xeon)."]}}